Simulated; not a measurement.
{"material": "amorphous Zr₀.₇La₀.₃O₁.₈₅ on GaN", "family": "amorphous insulators on GaN and silicon carbide", "design": {"channel": "GaN", "host": "Zr", "guest": "La", "share": 0.3, "nitrogen": 0}, "what": "one cell of amorphous Zr₀.₇La₀.₃O₁.₈₅", "formula": "La10Zr24O63", "method": "Quenched from the melt with the learned potential PET-MAD, which also gave the vibrations, and relaxed with its cell in r²SCAN (our DFT code). The gap with vibrations is from one snapshot, so its difference from the gap at rest is noisy. A gap is at Γ. It passes over one filled level for every 20 anions, and up to as many empty ones that are spread over fewer than ten atoms. The optical permittivity is from r²SCAN in VASP.", "check_against_measurements": {"summary": "Barriers for holes were compared with 18 photoemission values from three groups, mostly of simple oxides on GaN. A change of insulator within one group's values was 0.63 eV off, against 1.03 eV for predicting no change, but among the metal oxides alone it was hardly better than predicting no change. Barriers for electrons failed the same check (1.6 eV off, no better than no change), and oxynitrides, the interface's own dipole and the other properties are unchecked.", "properties": {"barrier for holes": {"bar": "missed, with an error in a change of 0.63 eV, where 0.5 was allowed and predicting no change gives 1.03", "least_change_taken_as_resolved": "0.65 eV"}}, "failed": {"barrier for electrons": "an error in a change of 1.63 eV, against a bar of 0.50 and 1.60 for predicting no change"}}, "known_limit": "Against 12 measured cases on GaN and SiC, ten of this method's conduction edges were within about 0.8 eV, as often high as low. MgO's was about 3 eV too low, and that of an oxide of Al and Ti 1.5 eV too high. So a change in the barrier for electrons between insulators was no better than predicting none.", "caveats": ["By our own rule, a cell is partly crystallised if its cations' strongest Bragg peak is over half a perfect crystal's. Glassy ones have 0.15 to 0.4 of it, and some lie between.", "The hybrid's gaps of these glasses can miss those of real films by about 2 eV either way. Silica's is 9.9 eV against a measured 8.9 (Afanas'ev and Stesmans, 2000), and MgO's barriers on GaN are 2.3 eV for holes and 0.1 for electrons, against a measured 1.2 and 2.8 (Supardan and colleagues, 2019)."], "quench_ps": 13.8, "partly_crystallised": false, "density_g_cm3": 5.543, "optical_permittivity_zz": 4.297, "gap_ev": {"r2scan": 4.424, "hse06": 5.486, "dielectric_dependent_pbe0": 6.087, "dielectric_dependent_pbe0_with_vibrations": 5.819}, "cations": {"La": {"anions_around": 7.0, "median_bond_angstrom": 2.469}, "Zr": {"anions_around": 6.25, "median_bond_angstrom": 2.112}}, "largest_force_left_ev_angstrom": 0.035, "structure_from_learned_potential": {"lattice_angstrom": [[11.109, 0.0, 0.0], [0.0, 11.109, 0.0], [0.0, 0.0, 11.109]], "sites_fractional": [["La", 0.5985, 0.4154, 0.0965], ["O", 0.0487, 0.6034, 0.5816], ["O", 0.9875, 0.0871, 0.7531], ["O", 0.2417, 0.772, 0.4781], ["Zr", 0.2646, 0.392, 0.2988], ["Zr", 0.8581, 0.5911, 0.0472], ["Zr", 0.5271, 0.3955, 0.4253], ["Zr", 0.892, 0.7216, 0.5794], ["O", 0.6038, 0.2754, 0.2718], ["O", 0.9882, 0.8082, 0.4413], ["O", 0.3519, 0.4891, 0.429], ["Zr", 0.6569, 0.8479, 0.1127], ["O", 0.4904, 0.0346, 0.3783], ["O", 0.379, 0.6414, 0.6395], ["O", 0.2883, 0.5548, 0.184], ["Zr", 0.6666, 0.6403, 0.3317], ["Zr", 0.2248, 0.5894, 0.5233], ["O", 0.5837, 0.7852, 0.7632], ["La", 0.9135, 0.9296, 0.2848], ["O", 0.5279, 0.7427, 0.4027], ["O", 0.228, 0.9708, 0.6823], ["O", 0.5975, 0.6738, 0.1511], ["O", 0.5675, 0.5569, 0.7453], ["O", 0.6898, 0.3218, 0.4771], ["Zr", 0.9545, 0.5288, 0.3357], ["La", 0.26, 0.9332, 0.0687], ["O", 0.5019, 0.0901, 0.6912], ["O", 0.889, 0.1663, 0.9586], ["Zr", 0.2747, 0.3249, 0.0008], ["La", 0.0347, 0.5092, 0.7772], ["La", 0.4103, 0.9032, 0.777], ["O", 0.7604, 0.749, 0.9808], ["O", 0.5912, 0.017, 0.1491], ["O", 0.3838, 0.3272, 0.1466], ["La", 0.7239, 0.4409, 0.6584], ["La", 0.935, 0.8687, 0.8801], ["O", 0.1349, 0.2153, 0.9603], ["Zr", 0.4106, 0.6725, 0.1191], ["O", 0.1132, 0.9412, 0.2141], ["O", 0.0056, 0.6686, 0.9446], ["Zr", 0.476, 0.15, 0.229], ["O", 0.1854, 0.2157, 0.6735], ["O", 0.2536, 0.7216, 0.0261], ["O", 0.4047, 0.3306, 0.8636], ["O", 0.4665, 0.8764, 0.5742], ["Zr", 0.7799, 0.2533, 0.3288], ["Zr", 0.3912, 0.8706, 0.3991], ["O", 0.8128, 0.9557, 0.0827], ["O", 0.3819, 0.8271, 0.2209], ["O", 0.4649, 0.3615, 0.6123], ["O", 0.1145, 0.9468, 0.9203], ["O", 0.2256, 0.4721, 0.6701], ["Zr", 0.8233, 0.1793, 0.7813], ["O", 0.9592, 0.4434, 0.0026], ["Zr", 0.9867, 0.2717, 0.0732], ["Zr", 0.1431, 0.581, 0.0665], ["O", 0.7963, 0.2704, 0.1401], ["O", 0.2571, 0.0029, 0.4359], ["O", 0.9967, 0.8402, 0.6774], ["O", 0.1731, 0.2574, 0.3992], ["O", 0.1316, 0.5085, 0.3748], ["O", 0.5467, 0.5041, 0.2824], ["O", 0.9224, 0.3564, 0.383], ["O", 0.8463, 0.6088, 0.7178], ["O", 0.5632, 0.2091, 0.0321], ["Zr", 0.6047, 0.6622, 0.8988], ["O", 0.301, 0.1059, 0.1933], ["La", 0.6573, 0.004, 0.5303], ["La", 0.3467, 0.1652, 0.5547], ["O", 0.7243, 0.8014, 0.5588], ["Zr", 0.7287, 0.1166, 0.0501], ["O", 0.4017, 0.2664, 0.3733], ["Zr", 0.1169, 0.9007, 0.5385], ["O", 0.9113, 0.3371, 0.7203], ["O", 0.2097, 0.477, 0.9264], ["O", 0.7179, 0.5193, 0.9552], ["Zr", 0.3964, 0.4716, 0.7334], ["O", 0.6862, 0.0701, 0.8757], ["O", 0.7763, 0.0813, 0.3584], ["Zr", 0.152, 0.0974, 0.3047], ["O", 0.4682, 0.5628, 0.9754], ["O", 0.7427, 0.8021, 0.2682], ["O", 0.9999, 0.1632, 0.2183], ["O", 0.3515, 0.0793, 0.894], ["O", 0.7926, 0.5263, 0.213], ["O", 0.5045, 0.8078, 0.9907], ["La", 0.0118, 0.2307, 0.5548], ["O", 0.8316, 0.6099, 0.4344], ["O", 0.0036, 0.6215, 0.1816], ["Zr", 0.5257, 0.1848, 0.8465], ["O", 0.0336, 0.0452, 0.4522], ["O", 0.6129, 0.5539, 0.5039], ["Zr", 0.552, 0.7059, 0.5964], ["O", 0.7978, 0.1266, 0.6149], ["O", 0.6663, 0.29, 0.7961], ["Zr", 0.1571, 0.0919, 0.8091], ["O", 0.1435, 0.3745, 0.1418]]}, "structure_after_r2scan": {"lattice_angstrom": [[11.04, -0.018, 0.133], [-0.018, 11.277, 0.163], [0.133, 0.163, 11.04]], "sites_fractional": [["La", 0.6003, 0.4144, 0.096], ["O", 0.0572, 0.6193, 0.5928], ["O", 0.9848, 0.0799, 0.7672], ["O", 0.2451, 0.7749, 0.4779], ["Zr", 0.2619, 0.3951, 0.3017], ["Zr", 0.8617, 0.5927, 0.0418], ["Zr", 0.524, 0.3964, 0.4267], ["Zr", 0.8911, 0.7207, 0.577], ["O", 0.6019, 0.2787, 0.2756], ["O", 0.9917, 0.8101, 0.4381], ["O", 0.3501, 0.4889, 0.427], ["Zr", 0.6598, 0.8495, 0.1089], ["O", 0.4911, 0.0382, 0.3835], ["O", 0.3755, 0.6386, 0.6398], ["O", 0.2832, 0.5567, 0.1846], ["Zr", 0.6687, 0.6399, 0.3291], ["Zr", 0.226, 0.5919, 0.5241], ["O", 0.5803, 0.783, 0.7594], ["La", 0.9119, 0.9334, 0.2851], ["O", 0.5297, 0.743, 0.4021], ["O", 0.2263, 0.9748, 0.68], ["O", 0.6004, 0.6785, 0.1521], ["O", 0.5621, 0.5569, 0.748], ["O", 0.6858, 0.3207, 0.4806], ["Zr", 0.9535, 0.524, 0.3284], ["La", 0.2684, 0.9343, 0.0717], ["O", 0.5041, 0.0859, 0.6927], ["O", 0.8848, 0.1778, 0.958], ["Zr", 0.2738, 0.3276, 0.0071], ["La", 0.0318, 0.5041, 0.775], ["La", 0.4034, 0.8974, 0.7769], ["O", 0.7651, 0.7508, 0.976], ["O", 0.5916, 0.0138, 0.1544], ["O", 0.383, 0.3336, 0.1504], ["La", 0.7181, 0.4397, 0.6588], ["La", 0.9414, 0.8722, 0.8779], ["O", 0.1367, 0.2168, 0.9611], ["Zr", 0.4135, 0.6724, 0.1257], ["O", 0.1144, 0.947, 0.2132], ["O", 0.0115, 0.6667, 0.9359], ["Zr", 0.4773, 0.1533, 0.2313], ["O", 0.1828, 0.2135, 0.672], ["O", 0.2629, 0.7254, 0.023], ["O", 0.4052, 0.325, 0.868], ["O", 0.4659, 0.8738, 0.574], ["Zr", 0.7766, 0.2527, 0.3325], ["Zr", 0.3942, 0.8726, 0.3992], ["O", 0.8159, 0.9588, 0.0791], ["O", 0.3831, 0.8254, 0.2232], ["O", 0.4618, 0.3632, 0.6152], ["O", 0.1248, 0.9424, 0.9208], ["O", 0.2226, 0.4686, 0.6677], ["Zr", 0.8195, 0.1801, 0.7823], ["O", 0.9585, 0.4437, 0.9977], ["Zr", 0.9844, 0.2748, 0.0733], ["Zr", 0.1497, 0.5875, 0.0562], ["O", 0.7944, 0.2705, 0.1425], ["O", 0.2569, 0.0023, 0.4307], ["O", 0.987, 0.844, 0.6736], ["O", 0.1693, 0.2545, 0.3947], ["O", 0.126, 0.5074, 0.3828], ["O", 0.5455, 0.5065, 0.2803], ["O", 0.9201, 0.3533, 0.3812], ["O", 0.8427, 0.602, 0.7123], ["O", 0.5599, 0.2067, 0.0401], ["Zr", 0.6064, 0.6636, 0.8987], ["O", 0.3045, 0.1102, 0.1878], ["La", 0.6571, 0.0023, 0.5371], ["La", 0.3454, 0.1572, 0.554], ["O", 0.7241, 0.7993, 0.5551], ["Zr", 0.7284, 0.1176, 0.0549], ["O", 0.399, 0.2685, 0.3765], ["Zr", 0.1164, 0.8998, 0.5363], ["O", 0.9082, 0.3343, 0.7137], ["O", 0.2193, 0.4796, 0.9222], ["O", 0.7208, 0.5237, 0.9532], ["Zr", 0.3908, 0.4682, 0.7371], ["O", 0.6837, 0.0712, 0.8823], ["O", 0.7724, 0.0816, 0.3601], ["Zr", 0.1519, 0.0993, 0.3008], ["O", 0.4724, 0.5651, 0.9845], ["O", 0.7484, 0.7993, 0.2629], ["O", 0.9973, 0.1614, 0.2172], ["O", 0.355, 0.0719, 0.8951], ["O", 0.7928, 0.5261, 0.2101], ["O", 0.5088, 0.8082, 0.9907], ["La", 0.0093, 0.2259, 0.5514], ["O", 0.8385, 0.6084, 0.4321], ["O", 0.0075, 0.6187, 0.1735], ["Zr", 0.5208, 0.1766, 0.851], ["O", 0.033, 0.0437, 0.4514], ["O", 0.6117, 0.5535, 0.5014], ["Zr", 0.55, 0.7034, 0.595], ["O", 0.8034, 0.121, 0.6178], ["O", 0.6622, 0.2858, 0.7959], ["Zr", 0.1558, 0.0938, 0.8131], ["O", 0.1401, 0.3753, 0.1424]]}, "run_times": ["r²SCAN and HSE06 on the channel's crystal in our DFT code (4 atoms): 11 s on 16 vCPUs (Intel Xeon).", "melt, quench and vibrations of the glass with PET-MAD, 6 runs (97 atoms): 1,274 to 2,112 s each on 4 vCPUs (AMD EPYC, Intel Xeon).", "r²SCAN relaxation of the glass in our DFT code, 6 runs (97 atoms): 145 to 419 s each on 16 vCPUs (AMD EPYC).", "levels of the glass in our DFT code, once with HSE06 and twice with dielectric-dependent PBE0, 6 runs (97 atoms): 240 to 477 s each on 16 vCPUs (AMD EPYC, Intel Xeon).", "melt and quench of the insulator on the channel with PET-MAD, 10 runs (274 atoms): 848 to 3,714 s each on 16 vCPUs (AMD EPYC).", "r²SCAN relaxation of the stack in our DFT code, 10 runs (364 atoms): 398 to 712 s each on 16 vCPUs (Intel Xeon)."]}